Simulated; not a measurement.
{"formula": "SrAl4", "space_group": "I4/mmm", "property": "plasma frequency and Fermi velocity", "method": {"name": "r²SCAN", "program": "The DFT code and BoltzTraP2 26.3.1", "known_error": "In our tests on 28 metals, its plasma frequencies missed the measured ones by 13% in the median and were mostly too high, most of all in the magnets Fe and FeSn, at 1.7 and 2.6 times the measured."}, "caution": "Some of these results are doubtful; see the notes after them.", "values": {"plasma_frequency_eV": null, "rms_fermi_velocity_1e5_m_per_s": null, "resistivity_times_mean_free_path_1e-16_ohm_m2": null}, "structure": {"cell": {"a": 4.455, "c": 11.207}, "sites": [["Sr", "2a", 0, 0, 0], ["Al", "4d", 0, 0.5, 0.25], ["Al", "4e", 0, 0, 0.3833]], "relaxed_in": "r²SCAN", "starting_structure": "a calculated one from the Materials Project"}, "ground_state": {"method": "r²SCAN", "program": "dft", "energy_above_hull_meV_per_atom": 0, "magnetic_order": "none"}, "notes_on_the_results": {"notes": ["BoltzTraP2 interpolated the bands from 1183 irreducible k-points. The sums over the Fermi surface are at 300 K, without spin–orbit coupling. The plasma frequency is Drude's, unscreened. All electrons are taken to have one mean free path λ, which isn't calculated. Correlations that make electrons heavier are left out. The figures below failed a check, so they are only a guide, and aren't given as values.", "The plasma frequency is 4.74 eV in the ab plane and 2.41 along c, with a root mean square of 4.12. The root-mean-square velocity is 7.72 × 10⁵ m/s.", "The resistivity times λ is 18.9 × 10⁻¹⁶ Ω m² in the ab plane and 56.0 along c, with a harmonic mean of 24.2.", "These figures aren't settled: between the two densest k-meshes that were used, the lowest, the middle and the highest plasma frequency differ by 0.12, 0.36 and 0.36 eV, and their root mean square by 7%.", "A check of the slopes at some points suggests that the interpolation makes the plasma frequency about 4% too low."]}, "run_times": {"this_property": ["r²SCAN single point with band energies, 5 runs (5 atoms, 400 k-points): from 4 s (bands at 89 k-points) to 16 s (bands at 320 k-points) on 4 vCPUs, summing to 50 s.", "r²SCAN single point with band energies, 2 runs (5 atoms, 400 k-points): 6 s (bands at 444 k-points) and 6 s (bands at 1,183 k-points) on 16 vCPUs.", "BoltzTraP2, band interpolation and Boltzmann transport, 4 runs (5 atoms, 5 bands): from 8 s (89 irreducible k-points) to 17 s (1,183 irreducible k-points) on 4 vCPUs (Intel Xeon), summing to 47 s.", "Together these used 9.7 vCPU-minutes."]}}